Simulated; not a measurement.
{"formula": "FeZnGe4", "space_group": "I4/mcm", "property": "relaxed structure and formation energy", "method": {"name": "r²SCAN", "program": "dft", "known_error": "On magnetic metals in our tests, it missed measured formation enthalpies by 0.08 eV per atom and volumes by 2% on average. Its competing phases and elements may have used any of our builds. Put on one zero, their energies agreed within 0.13 meV per atom in nine of ten, but about one magnetic run in fifty ended in another state."}, "notes": ["A learned potential took the relaxation's first steps, and DFT finished it. No distortion of lower symmetry was looked for, except any that an order of spins or orbitals brings, so the crystal may be unstable against one.", "The hull is built from a list of measured and predicted phases of these elements, in the same method. Most of those were relaxed by a learned potential and then loosely by DFT, which in a few left the potential's cell as it was.", "In our tests the cohesive energies of 22 transition metals missed by 0.4 eV per atom on average, and a compound carries its elements' errors in proportion.", "The states at the Fermi level are averaged over about 0.1 eV.", "The formation energy is relative to ferromagnetic bcc Fe, hcp Zn and diamond Ge.", "Our list of phases has no other structure of this formula, so none was compared.", "r²SCAN puts the magnetic metals Cr, Fe and Co too low in energy beside many of their compounds, so one that has been made can seem unstable, most of all where that element is among its competing phases. In our tests, the formation energies of CoSb, Co₂P, Zr₂Co, HfCo₂, FeGe, FeSi and Cr₃Si lay about 0.1 to 0.2 eV per atom above measured ones, but those of Pt's alloys with Cr or Fe (CrPt₃, FePt, FePt₃ and Fe₃Pt) lay about as far below.", "r²SCAN can give a metal moments that are too large, or that the real one lacks, and can choose the wrong order."], "values": {"formation_energy_eV_per_atom": 0.174, "energy_above_hull_meV_per_atom": 191, "cohesive_energy_eV_per_atom": 3.43, "band_gap_eV": 0.0, "states_at_fermi_level_per_eV_per_atom": 0.19, "unenhanced_sommerfeld_coefficient_mJ_per_K2_per_mol_of_atoms": 0.45, "density_g_per_cm3": 7.36, "volume_Å3_per_atom": 15.48, "magnetic_order": "antiferromagnetic", "kind_of_order_is_decided_in_this_method": true, "net_moment_μB_per_formula_unit": 0.0, "dimensions_of_bonding": 3, "is_polar": false, "nearest_neighbours_Å": {"Fe–Zn": 2.51, "Fe–Ge": 2.56}, "neighbours": {"Fe": "2 Zn at 2.51 Å and 8 Ge at 2.56 Å", "Zn": "2 Fe at 2.51 Å and 8 Ge at 2.71 Å", "Ge": "2 Fe at 2.56 Å, 5 Ge at 2.60 to 2.86 Å and 2 Zn at 2.71 Å"}, "lowest_mixture_of_other_formulas": [{"formula": "Ge", "share_of_atoms": 0.615}, {"formula": "Fe3Ge", "space_group": "Pm-3m", "share_of_atoms": 0.205, "formation_energy_eV_per_atom": -0.075, "structure_is_from": "the Materials Project"}, {"formula": "FeZn13", "space_group": "C2/m", "share_of_atoms": 0.179, "formation_energy_eV_per_atom": -0.009, "structure_is_from": "the Materials Project"}], "energy_above_that_mixture_meV_per_atom": 191}, "structure": {"cell": {"a": 6.084, "c": 10.035}, "sites": [["Fe", "4a", 0, 0, 0.25], ["Zn", "4c", 0, 0, 0], ["Ge", "16l", 0.1509, 0.6509, 0.1404]], "relaxed_in": "r²SCAN", "before_relaxation": {"source": "a calculated one from the Alexandria database", "space_group": "I4/mcm", "cell": {"a": 6.119, "c": 10.122}, "sites": [["Fe", "4a", 0, 0, 0.25], ["Zn", "4c", 0, 0, 0], ["Ge", "16l", 0.1517, 0.6517, 0.1405]]}}, "notes_on_the_results": {"notes": ["It has no gap, as the valence and conduction bands overlap, by at least 0.48 eV."]}, "run_times": {"relaxation_and_ground_state": ["The learned potential PET-OMat, first guess at the structure, which DFT may not use (12 atoms): 12 s on 4 vCPUs (AMD EPYC).", "r²SCAN single point, 8 runs (12 atoms): from 6 s (245 k-points, light settings) to 17 s (245 k-points, spin-polarised, light settings) on 4 vCPUs (AMD EPYC), summing to 93 s.", "r²SCAN single point, 8 runs (spin-polarised): from 8 s (24 atoms, 128 k-points, light settings) to 62 s (24 atoms, 256 k-points) on 16 vCPUs, summing to 3.9 min.", "r²SCAN relaxation, 14 runs: from 13 s (12 atoms, 200 k-points, spin-polarised, 5 steps) to 62 s (24 atoms, 256 k-points, spin-polarised, 5 steps) on 16 vCPUs, summing to 7.4 min.", "r²SCAN single point with band energies, 4 runs (24 atoms, 256 k-points, spin-polarised): from 28 s (bands at 22 k-points) to 81 s (bands at 210 k-points) on 16 vCPUs, summing to 3.8 min.", "Together these used 4.1 vCPU-hours."]}}